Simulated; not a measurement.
{"formula": "Sr2AgSb2", "space_group": "C2/m", "property": "band gap", "method": {"name": "HSE06, without phonons or spin–orbit coupling, but for the values that name the coupling", "program": "dft", "known_error": "In our tests HSE06 closed several narrow gaps, of up to 0.3 eV, and an optical one of 0.75 eV. A zero can also be false where the real crystal has a lower symmetry."}, "caution": "The crystal's structure or ground state is in some doubt; see the notes after the results.", "structure": {"cell": {"a": 12.184, "b": 4.68, "c": 11.872, "beta": 113.36}, "sites": [["Sr", "4i", 0.0787, 0, 0.4024], ["Sr", "4i", 0.3112, 0, 0.8486], ["Ag", "4i", 0.414, 0, 0.182], ["Sb", "4i", 0.0604, 0, 0.9193], ["Sb", "4i", 0.3339, 0, 0.3655]], "relaxed_in": "r²SCAN+rVV10", "starting_structure": "a calculated one from the Alexandria database"}, "values": {"band_gap_eV": 0.0, "band_gap_with_spin_orbit_eV": 0.0}, "ground_state": {"method": "r²SCAN+rVV10", "program": "dft", "energy_above_hull_meV_per_atom": 87, "band_gap_eV": 0.0, "band_gap_with_spin_orbit_eV": 0.0, "magnetic_order": "none"}, "notes_on_the_results": {"notes": ["The bands touch, cross or nearly do, so any gap is under 0.05 eV.", "The band edges aren't followed once the gap has closed, so how far the bands overlap or have crossed is unknown.", "When HSE06 is made self-consistent with spin–orbit coupling, any gap is still under 0.05 eV.", "The remaining notes are on the crystal's structure and ground state.", "The ground state's bands, in r²SCAN+rVV10, touch or overlap only slightly, and that functional can close a real gap."]}, "run_times": {"this_property": ["HSE06 single point with band energies (10 atoms, 54 k-points, bands at 5 k-points): 46 s on 16 vCPUs (Intel Xeon).", "HSE06+SOC single point with band energies (10 atoms, 54 k-points, bands at 2 k-points): 6.0 min on 32 vCPUs (Intel Xeon).", "Together these used 3.4 vCPU-hours."]}}